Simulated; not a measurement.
{"formula": "K3Co(NO2)6", "space_group": "Fm-3", "property": "spin–orbit splittings at the band edges", "method": {"name": "r²SCAN with spin–orbit coupling", "program": "dft", "known_error": "In our tests on 11 semiconductors with no atom heavier than tellurium, r²SCAN's split-off energies were typically 5% under the measured ones (in Carrier and Wei, arXiv:cond-mat/0403409), while its gaps are usually too narrow, and its spin splittings have had only one test against measurement (Sakano et al., arXiv:1205.3005)."}, "notes": ["The bands, and so the gap, were made self-consistent with spin–orbit coupling, with no atom moved.", "The crystal has an inversion, which with time reversal keeps every level twofold, so no band's spins are split.", "Coordinates of k are in the reciprocal axes of the conventional cell.", "The remaining notes are on the crystal's structure and ground state.", "In a compound of low-spin Fe, Co or Ni without moments, the gap in r²SCAN+U can be too wide as well as too narrow."], "values": {"r²SCAN_gap_without_the_coupling_eV": 3.11, "r²SCAN_gap_with_the_coupling_eV": 3.11, "valence_top_at": "X", "conduction_bottom_at": "near k = (0.83, 0, 0)", "valence_spin_splitting_meV": 0, "valence_spin_splitting_coefficient_α_eV_Å": 0, "conduction_spin_splitting_meV": 0, "conduction_spin_splitting_coefficient_α_eV_Å": 0}, "structure": {"cell": {"a": 10.446}, "sites": [["K", "4a", 0, 0, 0], ["K", "8c", 0.25, 0.25, 0.25], ["Co", "4b", 0.5, 0.5, 0.5], ["N", "24e", 0.3139, 0, 0], ["O", "48h", 0, 0.1024, 0.2547]], "relaxed_in": "r²SCAN+U (U = 2.3 eV on Co)", "starting_structure": "a calculated one from the Materials Project"}, "ground_state": {"method": "r²SCAN+U", "program": "dft", "energy_above_hull_meV_per_atom": 97, "magnetic_order": "none"}, "notes_on_the_results": {"notes": ["Without the coupling, the valence edge at X has three levels within 184 meV. With it, the second pair of levels there lies 120 meV lower than the first, and the third 184 meV lower. The closest fit to one threefold level has a split-off energy of 7.9 meV. That doesn't count as a value, since unrelated levels can fit so small an energy by chance.", "Without the coupling, the conduction edge isn't a threefold level that lies clear of the other bands, so it gets no split-off energy."]}, "run_times": {"this_property": ["r²SCAN single point, 2 runs (22 atoms): 6 s (3×3×3 k-mesh) and 9 s (5×5×5 k-mesh) on 4 vCPUs (AMD EPYC).", "r²SCAN single point with band energies, 2 runs (22 atoms, 3×3×3 k-mesh): 6 s (bands at 4 k-points) and 9 s (bands at 19 k-points) on 4 vCPUs (AMD EPYC).", "r²SCAN+SOC single point with band energies (22 atoms, 3×3×3 k-mesh, with a search for the band edges over many further k-points): 8 s on 16 vCPUs (AMD EPYC).", "Together these used 4.1 vCPU-minutes."]}}